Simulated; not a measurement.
{"fragment": "RuO(OH)", "formula": "RuHO2", "face": "Ru(10-15)", "about": "Part of a network of reactions for the thermal atomic layer deposition of Ru on itself. The slab was cut from the crystal at rev-vdW-DF2's lattice (a = 2.711, c = 4.276 Å), and is 7.2 Å thick, with its lowest 50% of atoms held. It has narrow (0001) terraces, between steps of both close-packed sorts. In rev-vdW-DF2's tests of this slab with Cl, CO and an adatom, a finer k-mesh than the energies' moved an energy of adsorption by up to 0.01 eV (0.6%), a wider cell (where the site was the same) by 0.01 eV (0.6%), and more held layers by 0.13 eV (7.0%), where the percentages are of those energies' mean size.", "method": "Plane-wave PAW DFT. rev-vdW-DF2 made the structures and vibrations, from starts that learned potentials proposed, and r²SCAN+rVV10, optB88-vdW and RPBE are single points on those structures. optB88-vdW is close kin to rev-vdW-DF2, so their agreement shows little, and RPBE has no dispersion, so it binds large fragments too weakly. A star marks what is adsorbed. Each fragment is alone in its cell on a clean face, where a film that grows is crowded and rough. Energies are electronic, with no zero-point energy unless they say so. The slab is Ru80, with its lowest 40 atoms held, in a cell of 1.35 nm² by 22.5 Å, with a dipole correction. Its k-mesh is 2×2 shifted for structures and 3×3 for energies, which are extrapolated from a Gaussian smearing of 0.2 eV. Each energy had a search for lower electronic states. rev-vdW-DF2's also tested for a magnet, and the other methods have spin only where it found one. Free molecules and solids were relaxed in rev-vdW-DF2 too, in cells and meshes of their own, and each method has one cutoff for them and the slab. Atoms count as bonded within 1.22 times the sum of their covalent radii plus 0.1 Å, and hollows of different stacking aren't told apart. Wavenumbers are with the slab held still, so by the reduced mass the stretch of a bond to one of its atoms is too low, by up to about half where that atom is much the lighter.", "search": "The learned potential PET-MAD relaxed 112 starts, which were made by docking it at random sites. It then tried 64 changes to the lowest. Another learned potential relaxed 144 more starts. DFT relaxed 5 of the proposed structures.", "known_errors": ["Against 9 binding energies of H, O and small molecules on Ru, Rh and Ir, derived from measurements, the mean absolute error was 0.33 eV (29% of the mean size) in rev-vdW-DF2, 0.49 (43%) in r²SCAN+rVV10, 0.33 (29%) in optB88-vdW and 0.29 (25%) in RPBE. In rev-vdW-DF2, all of them were too strong. RPBE's error is mostly that of NH₃ and two alkanes, which it binds too weakly or not at all. In rev-vdW-DF2, 7 differences between them of over 0.2 eV (0.61 on average) were 25% off, and 100% had the right sign. So rev-vdW-DF2 missed our pass mark (0.2 eV and 25%, with differences under 50% off and 85% right in sign). Trends between faces are barely tested. No measured case had a halogen, a precursor or a large ligand, or was on Mo or a compound.", "In all 26 whole reactions that were checked against tabulated enthalpies (of metal halides, carbonyls and RuO₄), all four methods put the way from the gaseous precursor to the film too far uphill, by a mean 1.6 to 1.9 eV a molecule (47% to 57% of the mean size). Their spread doesn't show this error, and how it's shared among the steps is unknown.", "A random 75 early fragments were searched again, about three times as hard and from another seed. In rev-vdW-DF2 that found a state over 0.1 eV lower (3% of a mean formation energy) in 6 of them, by at most 0.8 eV. The larger ones among them had had about 50 to 65 starts on PET-MAD, where later ones have 112."], "first_starts_that_became_something_else_on_PET-MAD": {"Ru(OH)* + O*": 2, "RuO* + OH*": 2, "Ru* + OH* + O*": 1}, "formation_energy_eV": {"reaction": "Ru(solid) + 2 H2O(g) → RuO(OH)* + 1.5 H2(g)", "rev-vdW-DF2": -0.9, "r²SCAN+rVV10": -1.06, "optB88-vdW": -1.0, "RPBE": -0.17, "range": "0.89 eV, 114% of their mean size (0.16 eV without RPBE)", "signs": "agree"}, "in_rev-vdW-DF2": {"bonded": "Ru to 5 Ru; O to 1 Ru; O to 2 Ru", "bonds_to_the_slab_Å": {"Ru1–Ru(s)": [2.52, 2.52, 2.52, 2.53, 2.71], "O2–Ru(s)": [2.15], "O4–Ru(s)": [2.05, 2.06]}, "own_bonds_Å": {"Ru1–O2": 2.04, "O2–H3": 0.98, "Ru1–O4": 1.99}, "bader_charge_e": -0.82, "bader_charges_e": {"Ru1": 0.51, "O2": -1.03, "H3": 0.55, "O4": -0.85}, "work_function_eV": {"clean": 4.87, "with_it": 4.95}, "d_band_centre_of_the_bonded_atoms_when_clean_eV": -1.45, "largest_move_of_a_slab_atom_Å": 0.11, "wavenumbers_cm-1": "95 140 161 186 288 291 333 440 560 626 691 3562", "poses_and_their_eV_above_it_on_the_structures_mesh": [["Ru to 5 Ru; O to 1 Ru; O to 2 Ru", 0.0], ["Ru to 5 Ru; O to 1 Ru; O to 2 Ru", 0.19], ["Ru to 5 Ru; O to 2 Ru; O to 1 Ru", 0.34], ["Ru to 5 Ru; O to 2 Ru", 0.41]], "structure_Å": "Ru1 0.00 0.00 0.58; O2 -1.85 -0.18 1.43; H3 -2.01 -1.07 1.82; O4 1.77 0.20 1.49; Ru(s) -0.29 1.40 -1.50; Ru(s) 0.01 -1.43 -1.49; Ru(s) -2.40 -0.26 -0.65; Ru(s) 1.91 1.52 -0.08; Ru(s) 2.18 -1.07 -0.08"}, "run_times": ["a search for a fragment's poses with the learned potential PET-MAD (84 atoms): 497 s on 16 vCPUs (AMD EPYC).", "relaxations with a learned potential, and not DFT (84 atoms): 27 s on one shared H100.", "rev-vdW-DF2 relaxation of a slab, 6 runs (80 to 84 atoms): 45 to 529 s each on 16 vCPUs (AMD EPYC, Intel Xeon).", "rev-vdW-DF2 single point on a slab, with a search for lower electronic states, 3 runs (80 to 84 atoms): 29 to 757 s each on 16 vCPUs (AMD EPYC, Intel Xeon).", "r²SCAN+rVV10 single point on a slab, with a search for lower electronic states, 2 runs (80 to 84 atoms): 156 to 279 s each on 16 vCPUs (AMD EPYC, Intel Xeon).", "optB88-vdW single point on a slab, with a search for lower electronic states, 2 runs (80 to 84 atoms): 54 to 94 s each on 16 vCPUs (AMD EPYC, Intel Xeon).", "RPBE single point on a slab, with a search for lower electronic states, 2 runs (80 to 84 atoms): 37 to 51 s each on 16 vCPUs (AMD EPYC).", "rev-vdW-DF2 force constants of an adsorbate by finite differences in the DFT code (84 atoms): 1,925 s on 16 vCPUs (Intel Xeon)."]}